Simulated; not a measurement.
{"formula": "K2CuVSe4", "space_group": "Fddd", "property": "Seebeck coefficient against doping and temperature", "of": {"carriers": "holes"}, "method": {"name": "Boltzmann equation at a constant relaxation time, on r²SCAN's bands with spin–orbit coupling and without rVV10", "program": "The DFT code and BoltzTraP2 26.3.1", "known_error": "In our only tests with gaps over 1 eV in r²SCAN, on three oxides and TiCoSb, whose gaps reach 2.2 eV, it fell short of all 14 measured coefficients, typically by a third. Our checks add no k-points between the lines that a note describes, so a value can occasionally be off by several times what they show, above all where many bands cross near an edge, as in a supercell."}, "notes": ["Each mass is that of one parabolic band with as many holes and the same conductivity or Seebeck coefficient. Those are of the holes alone, and count the undoped crystal's own among them.", "While one sign of carrier conducts, the coefficient depends on how the relaxation time changes with energy, and not on its length. The second set of values has scattering in proportion to the density of states, which in doped crystals missed measurements by more, nearly always falling short, and sometimes had the wrong sign.", "Doping only moves the Fermi level in the static crystal's bands, which is crude at 10²¹ per cm³. Phonon drag and polarons are left out, and whether the crystal can be so doped or so heated isn't calculated.", "The remaining notes are on the crystal's structure and ground state.", "r²SCAN+rVV10 puts Cu's and Ag's filled d levels too high, so such a compound's gap is typically 0.6 to 1.1 eV too narrow, and can close."], "caution": "Some of these results are doubtful; see the notes after them.", "values": {"net_doping_per_cm3": [1e+18, 1e+19, 1e+20, 1e+21], "seebeck_coefficient_microvolt_per_K": {"300 K": [638, 440, 243, 81], "600 K": [718, 520, 323, 141], "900 K": [589, 564, 369, 179]}, "seebeck_coefficient_with_scattering_by_density_of_states_microvolt_per_K": {"300 K": [613, 414, 217, 42], "600 K": [678, 480, 282, 100], "900 K": [587, 521, 326, 136]}, "seebeck_coefficient_by_axis_microvolt_per_K": {"a": {"300 K": [644, 446, 250, 94], "600 K": [731, 532, 336, 152], "900 K": [635, 575, 379, 187]}, "b": {"300 K": [625, 426, 227, 31], "600 K": [678, 480, 281, 91], "900 K": [439, 520, 327, 140]}, "c": {"300 K": [624, 426, 232, 73], "600 K": [704, 506, 309, 123], "900 K": [384, 542, 352, 161]}}, "conductivity_over_relaxation_time_1e18_per_ohm_m_s": {"300 K": [0.017, 0.17, 1.7, 14], "600 K": [0.015, 0.14, 1.4, 13], "900 K": [0.018, 0.13, 1.2, 11]}, "conductivity_over_relaxation_time_by_axis_1e18_per_ohm_m_s": {"a": {"300 K": [0.035, 0.35, 3.5, 32], "600 K": [0.033, 0.33, 3.2, 31], "900 K": [0.041, 0.3, 3.0, 28]}, "b": {"300 K": [0.014, 0.14, 1.4, 8.4], "600 K": [0.0097, 0.097, 0.94, 6.5], "900 K": [0.011, 0.069, 0.67, 5.2]}, "c": {"300 K": [0.0015, 0.015, 0.15, 1.1], "600 K": [0.0012, 0.012, 0.12, 0.97], "900 K": [0.0015, 0.0096, 0.094, 0.81]}}, "undoped_seebeck_coefficient_microvolt_per_K": {"600 K": 305, "900 K": 273}, "undoped_seebeck_coefficient_with_scattering_by_density_of_states_microvolt_per_K": {"600 K": 435, "900 K": 351}, "undoped_seebeck_coefficient_by_axis_microvolt_per_K": {"a": {"600 K": 443, "900 K": 380}, "b": {"600 K": 6, "900 K": 8}, "c": {"600 K": null, "900 K": -119}}, "undoped_conductivity_over_relaxation_time_1e18_per_ohm_m_s": {"600 K": 0.00017, "900 K": 0.011}, "undoped_conductivity_over_relaxation_time_by_axis_1e18_per_ohm_m_s": {"a": {"600 K": 0.00034, "900 K": 0.024}, "b": {"600 K": 0.00014, "900 K": 0.0079}, "c": {"600 K": 1.8e-05, "900 K": 0.0012}}, "undoped_carriers_of_each_sign_per_cm3": {"600 K": 7300000000000000.0, "900 K": 5.9e+17}, "fermi_level_below_the_valence_band_top_eV": {"300 K": [-0.13, -0.07, -0.01, 0.1], "600 K": [-0.32, -0.2, -0.08, 0.08], "900 K": [-0.51, -0.35, -0.17, 0.04]}, "conductivity_mass_in_electron_masses": {"300 K": [1.7, 1.7, 1.7, 2.0], "600 K": [1.9, 1.9, 2.0, 2.2], "900 K": [2.2, 2.2, 2.3, 2.5]}, "seebeck_mass_in_electron_masses": {"300 K": [3.1, 3.1, 3.0, 2.8], "600 K": [2.9, 2.9, 2.8, 2.8], "900 K": [2.7, 2.7, 2.7, 2.7]}, "highest_power_factor_over_relaxation_time_1e10_W_per_m_K2_s": {"300 K": 12, "600 K": 26, "900 K": 37}, "doping_at_that_power_factor_per_cm3": {"300 K": 3e+20, "600 K": 8e+20, "900 K": 1e+21}, "seebeck_coefficient_at_that_power_factor_microvolt_per_K": {"300 K": 162, "600 K": 160, "900 K": 179}, "gap_of_these_bands_eV": 1.16}, "structure": {"origin_choice": 2, "cell": {"a": 5.588, "b": 13.163, "c": 23.234}, "sites": [["K", "16g", 0.125, 0.125, 0.4444], ["Cu", "8a", 0.125, 0.125, 0.125], ["V", "8b", 0.125, 0.125, 0.625], ["Se", "32h", 0.109, 0.2736, 0.9322]], "relaxed_in": "r²SCAN+rVV10", "starting_structure": "a measured one from the Crystallography Open Database"}, "ground_state": {"method": "r²SCAN+rVV10", "program": "dft", "energy_above_hull_meV_per_atom": 0, "magnetic_order": "none"}, "notes_on_the_results": {"notes": ["The undoped crystal's own electrons and holes change the coefficient by 10 μV/K or more up to 10¹⁸ per cm³ at 900 K, and the second set's often at heavier doping and lower temperature too. Those values hang on the gap, and on giving electrons and holes the same relaxation time. r²SCAN usually makes a gap too narrow.", "The bands have a gap of 1.16 eV, against a gap of 1.17 eV without spin–orbit coupling.", "Within 0.3 eV of their top, the valence bands have maxima at a point near k = (0.49, 0.01, 0.01) (2 valleys), at a point near k = (0.53, 0, 1) (2 valleys, 0.08 eV lower), at a point near k = (0.47, 0.64, 0) (4 valleys, 0.18 eV lower) and at the zone-boundary point k = (0.5, 0.5, 0.5) (2 valleys, 0.28 eV lower). Here k is in the reciprocal axes of the conventional cell. Valleys with a barrier of under 15 meV between them count as one. Where two bands cross, the interpolation can make the crossing look like a valley.", "The sums count the calculated bands' states within 1.2 eV of the band edges, with BoltzTraP2's limit on the Fermi function's argument (fd._FD_XMAX) set to 60. For the second set, our script finds the mean squared velocity at each energy in bins of 0.005 meV, on up to eight randomly shifted k-meshes.", "BoltzTraP2 interpolated the bands from 455 k-points that symmetry leaves distinct, and misses further points near the edges by about 1 meV. The crystal's lattice planes lie up to 11.6 Å apart, so each k-point near a band edge was put on a line of 16 across the zone, at right angles to those planes. As a check, the sums were repeated with lines of half as many, and with a Fourier series that is smoother from one line to the next, each time with other random shifts. That changes the given tables of Seebeck coefficients and conductivities by 5% or less, with a coefficient's size taken as at least 86 μV/K and at most 500. Any that it changes by over 5%, or doesn't give, is null, as is an axis's coefficient wherever its conductivity is. So is any mass or power factor that rests on one, or itself changes by over 10%, or whose best doping isn't settled.", "The undoped values hang on the gap, and the coefficient above all on the assumption that electrons and holes have the same relaxation time. At 600 K they hold only for a perfect crystal, since a real one's defects can outnumber so few carriers. At 300 K so few carriers cross the gap that they aren't given.", "The values without an axis are for grains of all orientations side by side. It can conduct under 5% as well along c as it does at best, so the coefficient there is of little use, and a few carriers of the other sign can set it.", "The highest power factor is sought among the dopings of 10¹⁷ to 10²¹ per cm³ that give the coefficient the carriers' own sign, and leave the Fermi level within 0.5 eV of the gap. At 900 K it is still rising at one of those limits."]}, "run_times": {"this_property": ["r²SCAN single point, 2 runs (16 atoms): 14 s (20 k-points) and 43 s (120 k-points) on 4 vCPUs (AMD EPYC).", "r²SCAN single point with band energies (16 atoms, 20 k-points, bands at 43 k-points): 16 s on 16 vCPUs (AMD EPYC).", "r²SCAN single point with band energies, 2 runs (16 atoms, 20 k-points): 24 s (bands at 15 k-points) and 29 s (bands at 28 k-points) on 4 vCPUs (AMD EPYC).", "r²SCAN+SOC single point with band energies, 2 runs (16 atoms, 20 k-points): 29 s (bands at 32 k-points) and 72 s (bands at 104 k-points) on 16 vCPUs (AMD EPYC).", "r²SCAN+SOC single point with band energies, 3 runs (16 atoms, 20 k-points): from 2.8 min (bands at 122 k-points) to 3.8 min (bands at 121 k-points) on 16 vCPUs (Intel Xeon), summing to 9.9 min.", "BoltzTraP2, band interpolation and Boltzmann transport, 3 runs (16 atoms, 16 bands): from 13 s to 15 s (both of those: 455 irreducible k-points) on 4 vCPUs (AMD EPYC), summing to 41 s.", "BoltzTraP2, band interpolation and search for valleys (16 atoms, 16 bands, 96 irreducible k-points): 2 s on 4 vCPUs (Intel Xeon).", "Together these used 3.3 vCPU-hours."]}}